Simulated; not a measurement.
{"formula": "InPO4", "space_group": "C222_1", "property": "effective masses", "method": {"name": "r²SCAN without spin–orbit coupling or phonons, as the bare bands' conductivity masses, averaged over each edge's carriers at 300 K", "program": "The DFT code and BoltzTraP2 26.3.1", "known_error": "We have no test on bands as narrow as its holes', whose masses depend strongly on the functional, and whose real carriers often hop as small polarons, while in our tests the electrons' masses of 12 semiconductors were 8% off HSE06's."}, "notes": ["A carrier's mass is the harmonic mean over directions.", "The distance to the next band is the least at one k-point, among the states within 0.1 eV of the edge.", "Coordinates of k are in the reciprocal axes of the conventional cell.", "The remaining notes are on the crystal's structure and ground state.", "The gap in r²SCAN is typically 20 to 30% too narrow, by our tests."], "caution": "The crystal's structure or ground state is in some doubt; see the notes after the results.", "structure": {"cell": {"a": 5.564, "b": 7.625, "c": 7.607}, "sites": [["In", "4b", 0, 0.1984, 0.25], ["P", "4a", 0.3915, 0, 0], ["O", "8c", -0.0474, 0.3337, 0.4826], ["O", "8c", 0.2386, 0.0064, 0.169]], "relaxed_in": "r²SCAN", "starting_structure": "a calculated one from the Alexandria database"}, "values": {"electron_mass_mₑ": 0.51, "electron_masses_by_direction_mₑ": {"along b": 0.47, "along c": 0.52, "along a": 0.54}, "electron_density_of_states_mass_mₑ": 0.5, "effective_density_of_conduction_states_at_300_K_per_cm3": 8.8e+18, "conduction_bottom_at": "Γ", "distance_to_the_next_conduction_band_eV": 1.9, "hole_mass_mₑ": 6.0, "hole_masses_by_direction_mₑ": {"along b": 3.4, "along a": 5.4, "along c": 36}, "hole_density_of_states_mass_mₑ": 8.5, "effective_density_of_valence_states_at_300_K_per_cm3": 6.2e+20, "valence_top_at": "zone-boundary point k = (0, 1, 0)", "distance_to_the_next_valence_band_eV": 0.0}, "ground_state": {"method": "r²SCAN", "program": "dft", "energy_above_hull_meV_per_atom": 113, "magnetic_order": "none"}, "notes_on_the_results": {"notes": ["The remaining notes are on the crystal's structure and ground state.", "The crystal's relaxation moved far from the starting structure.", "The crystal lies 113 meV per atom above another structure of this formula, a measured one (COD 2310636) in space group Cmcm."]}, "run_times": {"this_property": ["r²SCAN single point with band energies, 2 runs (12 atoms, 63 k-points): 25 s (bands at 69 k-points) and 27 s (bands at 78 k-points) on 4 vCPUs (Intel Xeon).", "r²SCAN single point with band energies, 3 runs (12 atoms, 63 k-points): from 17 s to 70 s (both of those: bands at 320 k-points) on 16 vCPUs, summing to 2.2 min.", "BoltzTraP2, band interpolation and Boltzmann transport (12 atoms, 7 bands, 361 irreducible k-points): 7 s on 4 vCPUs (AMD EPYC).", "Together these used 40 vCPU-minutes."]}}